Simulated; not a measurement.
{"formula": "Sc3InS6", "space_group": "R3", "property": "point defect", "of": {"defect": "Mg on In's site"}, "method": {"name": "DD-RSH-CAM supercell at one k-point, with the atoms held where r²SCAN left them after a search in PBEsol, and corrected for its size", "program": "VASP 6.6.1, with our DFT code for the band gap and the permittivities, and pydefect 0.10.1 for the correction", "known_error": "Four deep acceptors' levels were 0.4 to 1.2 eV deeper than measured."}, "notes": ["Charges from +1 to −1 were calculated, in a supercell of 50 atoms whose images lie 9.5 Å apart. There, at one mean-value k-point, away from Γ, VASP relaxed ten defect structures with PBEsol, and then, with r²SCAN, the best at each charge that the defect held. A relaxation stops, often at its first step in the second functional, once it is predicted to gain under 4 meV more in the first or 8 meV in the second, and that gain is counted. One that runs out of steps may have up to 50 meV left. The size correction (after Kumagai and Oba) uses a static permittivity of 20 to 23 by axis.", "This Mg has no valence electron left to give once the defect's charge is −1, so at +1 the further holes are on the host's atoms. Only the nearest neighbours are listed, so longer bonds may be left out.", "The remaining notes are on the crystal's structure and ground state.", "The gap in r²SCAN is typically 20 to 30% too narrow, by our tests."], "structure": {"cell": {"a": 6.495, "c": 17.626}, "sites": [["Sc", "3a", 0, 0, 0], ["Sc", "3a", 0, 0, 0.1958], ["Sc", "3a", 0, 0, 0.5049], ["In", "3a", 0, 0, 0.7017], ["S", "9b", 0.0015, 0.69, 0.5972], ["S", "9b", 0.0107, 0.3102, 0.0975]], "relaxed_in": "r²SCAN", "starting_structure": "a calculated one from the Alexandria database"}, "values": {"host_band_gap_eV": 2.74, "stable_charges": [1, -1], "transition_levels": [{"charges": "+1/-1", "above_valence_band_eV": 0.63, "below_conduction_band_eV": 2.11}]}, "ground_state": {"method": "r²SCAN", "program": "our DFT code", "energy_above_hull_meV_per_atom": 45, "magnetic_order": "none"}, "notes_on_the_results": {"notes": ["VASP then ran DD-RSH-CAM on three of the defect's structures and on the perfect cell, with the atoms held. Those are the states that were stable in r²SCAN or might become so, and the hybrid hasn't tested any other charge. The valence-band top is the perfect cell's highest level, moved by r²SCAN's step from its k-point to the true top, and the gap of 2.7 eV is DD-RSH-CAM's by our DFT code. DD-RSH-CAM's share of exact exchange falls from 100% at short range to 13% at long range, which is the inverse of the crystal's electronic permittivity, and is half way between at 0.4 Å.", "As the Fermi level rises through the gap, the defect's charge goes from +1 to −1. (+1/−1) lies 0.63 eV above the valence-band top and 2.11 eV below the conduction-band bottom. It takes more than one electron at once (negative U), and there the charge 0 lies 0.43 eV higher.", "Counting from the valence-band top, the study from r²SCAN's energies, in HSE06's gap of 2.4 eV, has (+1/−1) at 0.37 eV. That puts (+1/−1) 2.03 eV below HSE06's conduction-band bottom.", "At a charge of −1, it has 6 S at 2.54 to 2.69 Å, where In had 6 S at 2.56 to 2.73 Å. At a charge of +1, it has 6 S at 2.41 to 2.78 Å, where In had 6 S at 2.56 to 2.73 Å, and lies 0.4 Å off the site, and one S atom has moved 1.0 Å off its site, and two S have formed a bond of 2.11 Å."]}, "run_times": {"this_property": ["Our DFT code, r²SCAN DFPT permittivity and Born charges with their ground state (10 atoms, 81 k-points, further k-points of its own for the field's response): 45 s on 4 vCPUs (Intel Xeon Platinum 8175M).", "Our DFT code, RPA@r²SCAN dielectric matrix at one q-point with its ground state (10 atoms, 4 k-points, 895 empty bands, 150 eV screening cutoff): 15 s on 16 vCPUs (AMD EPYC).", "Our DFT code, DD-RSH-CAM single point (10 atoms, 50 k-points): 46 s on 16 vCPUs (Intel Xeon).", "Our DFT code, DD-RSH-CAM's screened stand-in single point with band energies (10 atoms, 50 k-points, bands at 2 k-points): 58 s on 16 vCPUs (AMD EPYC).", "Our DFT code, r²SCAN single point (10 atoms, 50 k-points): 7 s on 4 vCPUs (Intel Xeon 6975P-C).", "Our DFT code, HSE06 single point with band energies (10 atoms, 50 k-points, bands at 2 k-points): 57 s on 16 vCPUs (AMD EPYC).", "Our DFT code, r²SCAN single point with band energies (10 atoms, 98 k-points, bands at 4 k-points): 12 s on 4 vCPUs (Intel Xeon Platinum 8259CL).", "Our DFT code, r²SCAN DFPT Γ-point phonons, permittivity and Born charges with their ground state (10 atoms, 81 k-points, further k-points of its own for the field's response): 5 s on one H100 GPU.", "pydefect, finite-size charge corrections, 19 runs: 2 to 3 s each on 4 vCPUs (AMD EPYC), summing to 46 s.", "Its runs, timed or not, include those on the perfect crystal, and the semilocal search for the defect's structures."]}}